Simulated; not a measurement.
{"material": "amorphous SiO₂/largely crystalline HfO₂ with an oxide layer of 50% In and 50% Na", "family": "dipole layers between amorphous silica and largely crystalline hafnia", "design": {"dopant": "Na", "codopant": "In", "share": 50}, "added_cations_1e14_per_cm2": {"In": 3.63, "Na": 3.63}, "method": "Learned potentials made this structure. NEP89 quenched the two films, and PET-MAD relaxed them, and then, with every mass set to 25 u, melted the middle of the stack at 5000 K, held it at 3200 K for 4.5 ps, cooled it to 1400 K in 9 ps and then to 100 K, and relaxed it. r²SCAN in our DFT code at 500 eV (PAW, Γ point, dipole correction) then relaxed it for up to 12 steps, towards 0.12 eV/Å. Atoms tagged 0 stayed where the potentials put them, and those tagged 2 moved as one body. The undoped stacks' and crystalline oxides' values were calculated beforehand in our DFT code, with the same PAW files. A threshold shift is the vacuum step of a blank, which is the same stack with a layer of HfO₂, less this stack's.", "check_against_measurements": {"summary": "This method missed its check against measured shifts twice. At first, against the stack with no layer, only three of La, Al, Y, Mg and Sc had the right sign, where four were asked. The blank was brought in after that, and Ti, Ta, Sr and three lanthanides were tried, the last with Y standing in for them in the melt. Differences between layers were then 0.32 V off (root mean square), where 0.25 was allowed and predicting no change gives 0.44. Against the blank, ten of the 11 shifts were too negative, and two of the three measured as positive weren't reproduced. The most negative shift was about twice the largest reported for it, and for the four new elements with negative measured shifts, differences were no better than predicting none. So the check supports a large change's direction, and not its size. Most measured doses are unknown, and two values are inferred from abstracts. The other elements, and the gap, thickness and energy, are unchecked.", "properties": {"threshold shift": {"bar": "missed, with differences between layers 0.32 V off, where 0.25 was allowed and predicting no change gives 0.44, and two of three measured positive shifts not reproduced", "least_change_taken_as_resolved": "0.75 V"}}}, "limits": "There is no silicon channel, gate metal or fixed charge, and the layer was put at the interface by hand. The potentials have no explicit long-range electrostatics. PET-MAD's energies favour large dipoles more than r²SCAN's do, so it probably exaggerates differences between layers. The slab's free faces can set its gap. The melt's height is fixed by an assumed volume for each oxide, which the added thickness mostly repeats.", "zero_of_the_shifts": "The blank only adds HfO₂ to HfO₂, which should shift nothing, yet its vacuum step lies 0.26 ± 0.05 V from that of the stack with no layer, for an unknown cause. So the zero of these shifts is unsure by about that much, and those from the blank were mostly more negative than the measured ones.", "cells": 128, "threshold_shift_V": {"mean": -0.918, "standard_error": 0.085}, "added_thickness_angstrom": {"mean": 1.966, "standard_error": 0.022}, "slab_gap_r2SCAN_plus_HSE06_opening_eV": {"mean": 4.17, "standard_error": 0.05}, "energy_per_cation_from_crystalline_oxide_eV": {"mean": -0.521, "standard_error": 0.03}, "single_cells_shifts_V": [-0.04, -1.53, -0.93, -0.57, -0.37, 0.66, -2.1, -2.04, 0.52, -1.88, -1.59, -0.74, 0.02, -0.95, -0.94, -0.47, -3.35, -2.48, -2.29, 1.19, -1.21, -1.05, 0.62, -0.67, -0.04, 1.04, -1.29, 0.02, -0.45, -1.08, -0.03, -1.78, -2.36, -0.08, -0.52, -0.75, -2.27, -2.01, 0.13, -0.5, -1.97, 0.68, -2.97, -1.45, -2.25, -1.49, 0.35, -0.68, 0.12, -0.41, -0.49, -0.34, -2.26, -1.81, 0.31, -0.94, -1.55, -2.68, -1.38, -0.59, 0.95, -1.41, -0.4, -1.78, 0.15, -1.17, -0.83, -1.87, -1.77, -0.6, -1.75, 0.06, -0.2, -0.26, -0.59, -1.12, -0.86, -1.07, -1.02, -1.63, -1.13, -0.48, -1.42, -1.69, -0.71, -0.55, -3.42, -1.06, 0.57, -2.27, -1.66, -2.79, -0.18, -0.85, -2.41, -0.43, -1.51, -0.9, -1.29, 0.66, -0.95, -2.48, 1.25, -0.84, 0.1, 0.32, -0.33, 0.03, -1.14, -0.14, -0.16, -0.74, -1.42, -2.32, -0.54, -0.38, -0.88, -1.09, 0.6, -1.93, -0.68, -1.44, -0.08, -1.34, -1.12, -1.18, -0.95, -0.96], "report": "Means over 128 cells, each ± its standard error. Learned potentials melted, quenched and relaxed them, and r²SCAN relaxed their middles further.\nThreshold shift from the blank: −0.92 ± 0.08 V. Single cells scatter by 0.96 V, with quartiles of −1.54, −0.92 and −0.31 V.\nThat is a dipole of −0.34 ± 0.03 D for each added cation, counted positive where the hafnia's side is positive.\nFrom the stack with no layer, the shift would be −0.65 ± 0.08 V. The check against measurements didn't settle which zero is better.\nFormal ionic charges on the same atoms, with no electronic screening, would give −0.96 ± 0.32 V from the blank.\nIn 4 of the cells, HSE06 at fixed atoms moves the shift by −0.01 ± 0.02 V. That isn't included.\nNo measured shift was compared for In.\nNo measured shift was compared for Na.\nIn: effective coordination number 4.5, with In–O bonds of 2.11 Å. Of its oxygens, 42% also bind Si and 62% Hf. Its depths have a standard deviation of 1.8 Å.\nNa: effective coordination number 4.2, with Na–O bonds of 2.40 Å. Of its oxygens, 61% also bind Si and 48% Hf. Its depths have a standard deviation of 2.5 Å.\nAgainst the stack with no layer, Si–O–Si bridges change by −1.2 ± 0.2 a cell, and oxygens on just one Si by +2.6 ± 0.4. Against the blank, whose HfO₂ itself opens about two bridges, they change by +0.8 ± 0.2 and −1.5 ± 0.4.\nThickness added to the stack with no layer: +1.97 ± 0.02 Å. The melt was held 2.05 Å taller, by an assumed 28.2 Å³ for each added cation with its oxygen, so this thickness mostly repeats an input.\nGap of the whole slab: 4.17 ± 0.05 eV, against 5.09 in the blank. It is r²SCAN's mean of 3.07 eV, plus the 1.10 eV that HSE06 adds in 4 of the cells.\nIn r²SCAN the highest filled state lies 95% on O, with 31% in the two unmelted outer layers. In r²SCAN the lowest empty state lies 55% on O, 29% on In, 8% on Hf, with 9% in the two unmelted outer layers. A state's shares are as our DFT code divides it among the atoms, and another division would give other shares.\nEnergy to take in a cation from In₂O₃ (space group 206, relaxed in r²SCAN in VASP) and Na₂O (space group 225, relaxed in r²SCAN in VASP): −0.52 ± 0.03 eV. It includes what the fast quench leaves in the glass.\nr²SCAN's root mean square force on the melted atoms was 0.23 eV/Å before it relaxed them. The largest force left in a cell has a median of 0.10 eV/Å, and is at most 1.76.", "run_times": ["melt and quench of 2 cells with the learned potential PET-MAD, 64 runs (160 atoms): 1,886 to 6,805 s each on 4 vCPUs (AMD EPYC, Intel Xeon).", "r²SCAN relaxation in our DFT code, 128 runs (160 atoms): 115 to 591 s each on 16 vCPUs (AMD EPYC, Intel Xeon).", "HSE06 single point in our DFT code, 4 runs (160 atoms): 429 to 851 s each on 16 vCPUs (AMD EPYC, Intel Xeon)."]}